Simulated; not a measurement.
{"material": "amorphous Si₈₈B₁₂ oxynitride with 85% N", "family": "silicate glasses and oxynitrides", "design": {"base": "Si", "second": "B", "second_percent": 12, "third": null, "third_percent": 0, "fourth": null, "fourth_percent": 0, "nitrogen": 85}, "nominal_atomic_percent": {"B": 5.08, "N": 49.0, "O": 8.65, "Si": 37.27}, "method": "One cell of this glass, which learned potentials quenched from the melt and DFT then relaxed. One cell's values scatter about the glass's. Springs kept the hot anions from pairing. So fast a quench leaves more disorder than a real glass has, and the composition may really crystallise or unmix. VASP then calculated the cells in r²SCAN+rVV10 at one k-point, without spin. A cell counts as relaxed if no force is over 0.15 eV/Å. A learned potential proposes how the ions follow a strain or a field, and directions in which it slides are pinned. That can leave one cell's modulus a fifth too high. The moduli are Voigt's averages, an upper bound. Neighbours are counted within 1.32 times the cation's usual distance to its three nearest anions, and their means are over the cations. The mean bond length averages each kind of bond's median. The formation energy is from the elements' crystals and molecules, whose runs had their own cutoff and k-meshes, with no correction. The electrons' responses are plain r²SCAN's. The spectrum is of independent electrons on a finer mesh, with the empty bands raised by HSE06's shift. Tauc's line is fitted where α is 30,000 to 200,000 per cm, and no gap is given where it ends well below the cells' lowest transitions. The index is at 633 nm, from ε∞ in a finite field, with that spectrum's dispersion.", "check_against_measurements": {"summary": "Against measurements on dense films and bulk glasses of oxides and oxynitrides, this method's mean error, and its root-mean-square error in a change, were: density 1% low and 5% (45 cases); Young's modulus 18% low and 21% (29 cases); index 1% high and 3% (34 cases); dielectric constant κ 3% low and 37% (76 cases); Tauc gap 13% low and 23% (31 cases, and 1 with no value). Over amorphous materials of all sorts, they were 1% high and 2% for 50 bond lengths, and 1% high and 13% for 53 coordination numbers. No formation energy or thermal conductivity was compared.", "properties": {"density": {"bar": "met", "least_change_taken_as_resolved": "12%"}, "Young's modulus": {"bar": "missed, with an error in a change of 21% (23% among films), against a bar of 11% and 64% for predicting no change", "least_change_taken_as_resolved": "26%"}, "refractive index": {"bar": "missed, with an error in a change of 4.1% among films, against a bar of 3.5% and 19% for predicting no change", "least_change_taken_as_resolved": "7%"}, "dielectric constant κ": {"bar": "missed, with an error in a change of 37% (45% among films), against a bar of 15% and 90% for predicting no change", "least_change_taken_as_resolved": "45%"}, "Tauc gap": {"bar": "missed, with an error in a change of 23%, against a bar of 9% and 39% for predicting no change", "least_change_taken_as_resolved": "26%"}, "mean bond length": {"bar": "missed, with an error in a change of 2.7% among films, against a bar of 2% and 22% for predicting no change", "least_change_taken_as_resolved": "4%"}, "mean coordination number": {"bar": "missed, with an error in a change of 13% (15% among films), against a bar of 10% and 69% for predicting no change", "least_change_taken_as_resolved": "17%"}}}, "atoms_in_the_cell": {"B": 5, "N": 47, "O": 9, "Si": 36}, "density_g_per_cm3": 2.793, "youngs_modulus_gpa": 200.259, "mean_coordination": 3.878, "mean_bond_length_angstrom": 1.697, "formation_energy_ev_per_atom": -1.249, "static_dielectric_constant": 7.415, "refractive_index": 1.933, "tauc_gap_ev": 4.137, "bulk_modulus_gpa": 137.995, "shear_modulus_gpa": 79.586, "electronic_dielectric_constant": 3.635, "hse06_gap_between_levels_at_gamma_ev": 4.314, "failures": [], "structure_from_the_learned_potential": {"cubic_cell_side_angstrom": 10.365, "positions_angstrom": {"B": [[0.038, 9.794, 9.955], [0.802, 4.959, 2.206], [3.151, 2.521, 8.12], [5.256, 9.075, 6.783], [2.711, 6.405, 4.887]], "N": [[0.061, 9.107, 8.644], [5.092, 9.097, 5.496], [2.824, 3.023, 6.761], [10.179, 5.258, 1.204], [0.388, 1.607, 1.75], [1.731, 6.093, 5.963], [2.898, 7.625, 4.083], [5.469, 6.76, 2.575], [0.166, 2.79, 6.46], [8.167, 2.9, 0.255], [7.693, 8.906, 8.68], [7.155, 5.316, 0.611], [3.045, 0.606, 2.143], [3.442, 5.132, 4.728], [0.295, 4.987, 8.761], [2.808, 3.471, 9.25], [8.606, 0.987, 7.464], [7.794, 4.79, 8.076], [3.302, 7.909, 1.336], [0.854, 4.059, 3.379], [9.351, 2.161, 4.045], [2.174, 5.41, 2.11], [4.283, 5.375, 0.333], [10.319, 7.601, 4.528], [5.266, 9.207, 8.114], [5.689, 3.521, 9.271], [7.106, 0.678, 4.852], [5.425, 9.635, 2.786], [6.71, 0.99, 9.553], [9.569, 6.988, 7.326], [8.236, 6.69, 2.709], [7.533, 0.99, 2.07], [6.497, 5.342, 4.973], [1.757, 1.752, 4.344], [1.098, 9.574, 0.549], [8.614, 9.516, 3.135], [1.252, 0.764, 7.214], [9.35, 5.058, 5.877], [9.276, 0.305, 10.151], [7.783, 3.115, 5.921], [4.064, 5.32, 7.67], [3.955, 1.386, 8.529], [4.714, 9.775, 0.049], [2.632, 9.159, 8.763], [0.189, 2.31, 9.255], [1.799, 6.815, 10.112], [9.232, 7.009, 10.086]], "O": [[5.293, 1.782, 1.261], [5.983, 1.646, 7.077], [7.115, 8.881, 0.747], [3.529, 3.145, 2.934], [5.736, 7.265, 9.937], [1.593, 8.913, 6.072], [7.441, 7.767, 4.695], [1.122, 9.652, 3.327], [4.449, 1.177, 4.46]], "Si": [[6.779, 6.493, 3.818], [7.27, 4.172, 9.652], [4.028, 10.081, 8.891], [8.798, 7.947, 3.787], [3.261, 1.66, 3.505], [7.384, 4.739, 6.183], [7.379, 1.549, 6.307], [1.385, 0.14, 1.935], [8.289, 0.858, 3.608], [6.875, 1.797, 0.748], [3.081, 4.827, 6.446], [1.402, 9.469, 7.603], [9.338, 5.34, 7.699], [9.352, 3.329, 5.381], [5.606, 1.93, 8.622], [7.219, 9.647, 2.105], [9.649, 1.89, 0.335], [5.701, 6.234, 0.834], [4.201, 7.942, 2.811], [4.244, 4.602, 9.142], [6.165, 8.797, 9.655], [2.945, 6.261, 0.897], [0.298, 6.1, 10.117], [2.654, 4.41, 3.41], [0.474, 2.409, 3.284], [1.646, 1.989, 6.038], [0.06, 6.522, 5.864], [8.073, 0.172, 8.898], [8.606, 6.106, 1.16], [1.433, 8.539, 4.466], [9.112, 7.989, 8.639], [5.546, 10.322, 4.494], [1.182, 3.624, 9.042], [4.58, 0.298, 1.457], [10.175, 1.617, 7.663], [2.291, 8.459, 10.336]]}}, "structure_relaxed_by_dft": {"cubic_cell_side_angstrom": 10.354, "positions_angstrom": {"B": [[0.057, 9.789, 9.927], [0.816, 4.953, 2.21], [3.148, 2.511, 8.328], [5.26, 9.021, 6.77], [2.708, 6.427, 4.909]], "N": [[0.069, 9.059, 8.636], [5.093, 9.066, 5.483], [2.436, 3.106, 7.101], [10.2, 5.212, 1.179], [0.427, 1.624, 1.71], [1.71, 6.154, 6.006], [2.919, 7.627, 4.092], [5.498, 6.774, 2.588], [0.048, 2.724, 6.384], [8.189, 2.897, 0.204], [7.688, 8.883, 8.697], [7.17, 5.301, 0.615], [3.055, 0.62, 2.149], [3.395, 5.112, 4.813], [0.355, 4.986, 8.642], [2.834, 3.432, 9.436], [8.538, 0.972, 7.424], [7.788, 4.767, 8.042], [3.318, 7.906, 1.348], [0.849, 4.058, 3.393], [9.323, 2.173, 3.968], [2.181, 5.435, 2.169], [4.306, 5.358, 0.414], [10.325, 7.614, 4.506], [5.269, 9.182, 8.099], [5.697, 3.51, 9.279], [7.097, 0.676, 4.817], [5.417, 9.629, 2.783], [6.708, 0.986, 9.535], [9.494, 6.987, 7.279], [8.259, 6.667, 2.699], [7.522, 0.98, 2.037], [6.431, 5.404, 5.024], [1.772, 1.78, 4.365], [1.105, 9.552, 0.545], [8.622, 9.51, 3.102], [1.178, 0.714, 7.169], [9.336, 5.059, 5.829], [9.312, 0.348, 10.089], [7.725, 3.132, 5.836], [4.011, 5.306, 7.769], [3.973, 1.371, 8.512], [4.724, 9.757, 0.05], [2.631, 9.143, 8.75], [0.228, 2.363, 9.137], [1.826, 6.777, 10.119], [9.245, 6.924, 10.03]], "O": [[5.301, 1.79, 1.242], [5.959, 1.682, 7.046], [7.112, 8.846, 0.752], [3.537, 3.158, 2.968], [5.728, 7.233, 9.934], [1.616, 8.889, 6.058], [7.47, 7.77, 4.679], [1.139, 9.671, 3.324], [4.44, 1.163, 4.484]], "Si": [[6.786, 6.49, 3.829], [7.276, 4.17, 9.634], [4.033, 10.054, 8.881], [8.815, 7.945, 3.749], [3.266, 1.665, 3.517], [7.342, 4.741, 6.192], [7.349, 1.563, 6.264], [1.4, 0.151, 1.912], [8.276, 0.861, 3.567], [6.891, 1.808, 0.722], [2.981, 4.938, 6.553], [1.395, 9.437, 7.59], [9.335, 5.328, 7.666], [9.297, 3.343, 5.299], [5.616, 1.927, 8.608], [7.214, 9.632, 2.095], [9.717, 1.95, 0.242], [5.724, 6.221, 0.862], [4.223, 7.944, 2.816], [4.22, 4.55, 9.243], [6.158, 8.765, 9.651], [2.96, 6.249, 0.939], [0.34, 6.015, 10.052], [2.652, 4.416, 3.454], [0.482, 2.407, 3.255], [1.539, 1.967, 6.051], [0.028, 6.544, 5.847], [8.065, 0.166, 8.877], [8.635, 6.067, 1.146], [1.451, 8.543, 4.455], [9.098, 7.959, 8.625], [5.547, 10.302, 4.49], [1.311, 3.6, 8.673], [4.582, 0.316, 1.446], [10.103, 1.591, 7.64], [2.299, 8.428, 10.325]]}}, "run_times": ["melt and quench on the learned potential PET-MAD-S 1.6 (with VASP's single points, to correct its pressure), 6 runs (97 to 99 atoms): 3,189 to 4,497 s each on 4 vCPUs (Intel Xeon).", "r²SCAN+rVV10 relaxation in VASP, 6 runs (97 to 99 atoms): 163 to 507 s each on 16 vCPUs (AMD EPYC, Intel Xeon).", "r²SCAN response to a field in VASP, 4 runs (97 to 99 atoms): 608 to 880 s each on 16 vCPUs (AMD EPYC).", "r²SCAN+rVV10 force constants in VASP, 4 runs (97 to 99 atoms): 382 to 619 s each on 16 vCPUs (AMD EPYC, Intel Xeon).", "r²SCAN+rVV10 elastic constants in VASP, 6 runs (97 to 99 atoms): 424 to 892 s each on 16 vCPUs (AMD EPYC, Intel Xeon).", "HSE06 levels in VASP, 4 runs (97 to 99 atoms): 65 to 130 s each on 16 vCPUs (AMD EPYC, Intel Xeon).", "r²SCAN optical spectrum in VASP, 4 runs (97 to 99 atoms): 202 to 447 s each on 16 vCPUs (AMD EPYC, Intel Xeon)."]}